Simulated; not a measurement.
{"formula": "Ir3AuBi8", "space_group": "R-3", "property": "optical response and colour of a metal", "method": {"name": "r²SCAN+rVV10", "program": "dft", "known_error": "In our tests on 21 metals, its reflectance near 633 nm missed the measured one by 4 percentage points in the median, but by 19 to 28 in copper, TiN and AuAl₂, and in an earlier test by 38 in VN."}, "notes": ["The spectrum is that of independent particles, without local fields or spin–orbit coupling. The free electrons' damping isn't calculated, but taken as 0.1 eV. The transitions between bands are smeared by 0.1 eV, and their lifetimes, which would smooth peaks and dips, are left out.", "A reflectance is a flat surface's at normal incidence, and the colour is that of its mirror reflection in daylight. They and ε are means over polarisations. The film is free-standing and has that mean ε, and the sunlight is AM1.5G. The sphere is far smaller than the wavelength, and a value for a range is a mean over photon energy.", "The lowest plasmon is taken as the first energy at which ε₁ rises through zero with an ε₂ under 2, or under 5 if that zero is sharp. The strongest peak of energy loss can lie far higher. Over 8 eV ε₁ often grazes zero, so the plasmon can be many eV wide, and another zero could have counted. Its energy hasn't been tested against measurement."], "values": {"unscreened_plasma_energy_of_free_electrons_eV": 2.91, "least_unscreened_plasma_energy_over_polarisations_eV": 2.83, "polarisation_of_plasmon_and_onset": "none, as they are those of the mean ε", "lowest_plasmon_eV": 15.75, "interband_onset_eV": null, "reflectance_percent": {"450 nm": 58, "550 nm": 61, "633 nm": 61, "650 nm": 61}, "permittivity_at_633_nm": {"ε1": 0.6, "ε2": 34}, "interband_ε2": {"0.5 eV": 48, "0.75 eV": 27, "1 eV": 33, "1.25 eV": 40, "1.5 eV": 33, "2 eV": 32, "3 eV": 18, "5 eV": 8.2}, "colour_CIELAB": {"L*": 82, "a*": -1, "b*": 2, "C*": 2}, "sunlight_absorbed_by_an_opaque_piece_percent": 40, "daylight_through_a_10_nm_film_percent": 15, "width_of_hyperbolic_range_eV": 0.0, "absorption_of_a_small_sphere_in_water_um2_per_um3": {"400 to 700 nm": 11, "700 to 1350 nm": 3.4}, "mean_interband_ε2_from_800_to_2500_nm": 34}, "structure": {"cell": {"a": 9.615, "c": 11.393}, "sites": [["Ir", "9d", 0.5, 0, 0.5], ["Au", "3b", 0, 0, 0.5], ["Bi", "6c", 0, 0, 0.1318], ["Bi", "18f", 0.005, 0.2665, 0.6266]], "relaxed_in": "r²SCAN+rVV10", "starting_structure": "a calculated one, made by putting other elements into a structure from the Materials Project or the Crystallography Open Database and relaxing it with the learned potential PET-OMat"}, "ground_state": {"method": "r²SCAN+rVV10", "program": "dft", "energy_above_hull_meV_per_atom": 58, "magnetic_order": "none"}, "notes_on_the_results": {"notes": ["The free electrons' plasma energy is 2.91 eV (2.8 across c and 3.1 along c). The mean ε₁ first rises through zero at 0.67 eV, but with an ε₂ of 30 that is too damped to count as a plasmon. The lowest zero that is sharp, or has little loss, is the plasmon at 15.75 eV.", "Up to 8 eV, the mean ε₂ of the transitions between bands has a local peak of 41 at 1.2 eV. It is already over 1 at 0.3 eV, the lowest energy that is looked at, so no onset is given. A clear window, in which it stays under 1 just above the plasmon, is looked for only where the plasmon lies under 5 eV.", "At 633 nm, by axis, ε is 2.4 + 32i across c and −3.0 + 37i along c. Depending on the polarisation, it reflects 60% across c and 65% along c, a contrast of 5 points.", "The absorption of a small sphere of it in water has no strong, clear peak between 0.5 and 5 eV, but rises to 64 μm² per μm³ by 5 eV. The sphere's plasmon needs ε₁ near −3.5 and a small ε₂.", "From 1.91 eV to 2.20 eV, ε₁ is negative for one polarisation and positive for another. But to count as hyperbolic it has to be larger in size than ε₂ in both, and no such range is 0.05 eV wide. Within that stretch it comes nearest at 1.96 eV, where ε is 2.4 + 32i across c and −3.1 + 37i along c."]}, "run_times": {"this_property": ["r²SCAN+rVV10 single point with independent-particle optics (12 atoms, 250 k-points, 196 bands, k·p interpolation between the k-points): 59 s on 16 vCPUs (AMD EPYC)."]}}